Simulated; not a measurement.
{"formula": "CaMo(BO3)2", "space_group": "C2/c", "property": "lattice thermal conductivity", "of": {"temperature_K": 300}, "method": {"name": "harmonic phonons by finite displacements in r²SCAN+U", "program": "Our DFT code for the forces and phonopy 4.13 for the interpolation, with our own scripts for the force constants and sums", "known_error": "In our tests of r²SCAN, 11 of 136 crystals with a measured structure had an imaginary mode, and in 7 crystals whose lowest mode was at 20i to 73i cm⁻¹, VASP's lay within 9 cm⁻¹ of it."}, "notes": ["Wavevectors q are in the reciprocal axes of the conventional cell.", "The remaining notes are on the crystal's structure and ground state.", "The gap in r²SCAN+U may be too narrow, but a U on Mo or W can also open a gap in a crystal that is really a metal.", "r²SCAN+U can choose the wrong magnetic order, or give one to a crystal that really has none."], "caution": "Some of these results are doubtful; see the notes after them.", "values": {"conductivity_W_per_m_K": null}, "structure": {"cell": {"a": 8.364, "b": 9.18, "c": 6.008, "beta": 105.94}, "sites": [["Ca", "4e", 0, 0.1088, 0.25], ["Mo", "4e", 0, 0.6891, 0.25], ["B", "8f", 0.2141, 0.4091, 0.2181], ["O", "8f", 0.1083, 0.3055, 0.0924], ["O", "8f", 0.1276, 0.1308, 0.658], ["O", "8f", 0.1796, 0.4458, 0.7137]], "relaxed_in": "r²SCAN+U (U = 2.7 eV on Mo)", "starting_structure": "a calculated one from the Alexandria database"}, "ground_state": {"method": "r²SCAN+U", "program": "our DFT code", "energy_above_hull_meV_per_atom": 67, "magnetic_order": "antiferromagnetic"}, "notes_on_the_results": {"notes": ["No conductivity was calculated, since the Boltzmann equation needs every phonon to be real.", "There are imaginary modes at 3 of the 6 wavevectors that were calculated. The lowest calculated mode is 231i cm⁻¹ at the zone-boundary point q = (1, 0, 0). It has 66% of its kinetic energy on O and 27% on Mo. O moves furthest. So the crystal would distort at 0 K, unless zero-point motion prevents it. Heat can make such a structure stable, which harmonic phonons can't show."]}, "run_times": {"this_property": ["Our DFT code, r²SCAN+U single point, 139 runs (spin-polarised): from 24 s (20 atoms, 128 k-points) to 2.0 min (40 atoms, 64 k-points) on 16 vCPUs, summing to 2.7 h.", "Our DFT code, PBEsol+U single point, 4 runs (20 atoms, spin-polarised): from 10 s (24 k-points, light settings) to 20 s (50 k-points) on 4 vCPUs, summing to 56 s.", "Our DFT code, PBEsol+U single point (20 atoms, 192 k-points, spin-polarised): 25 s on 16 vCPUs (AMD EPYC).", "Our DFT code, PBEsol+U search for the lowest filling of the orbitals, 2 runs (20 atoms, 12 k-points, spin-polarised, light settings): 8 to 43 s each on 4 vCPUs (Intel Xeon).", "Our DFT code, PBEsol+U relaxation (20 atoms, 50 k-points, spin-polarised, 6 steps): 17 s on 16 vCPUs (AMD EPYC).", "Our DFT code, PBEsol+U single point with band energies, 2 runs (20 atoms, 192 k-points, spin-polarised): 23 s (bands at 26 k-points) and 30 s (bands at 89 k-points) on 16 vCPUs (AMD EPYC).", "Our DFT code, PBEsol+U DFPT permittivity and Born charges with their ground state (20 atoms, 75 k-points, further k-points of its own for the field's response, spin-polarised): 64 s on 16 vCPUs (AMD EPYC).", "phonopy, phonon spectrum and thermal properties from given force constants (20 atoms): 21 s on 4 vCPUs (Intel Xeon).", "phonopy, phonon density of states from given force constants (20 atoms): 6 s on 4 vCPUs (Intel Xeon).", "Together these used 44 vCPU-hours."]}}